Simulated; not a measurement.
{"formula": "MnPdP", "space_group": "P4/nmm", "property": "magnetic ground state among collinear orders", "method": {"name": "r²SCAN", "program": "dft", "known_error": "On metals of V to Ni other than oxides and halides in our tests, it told rightly whether a magnet has a net moment or is an antiferromagnet in 82 of 96, made strong magnets' net moments 14% too large on average, and gave moments to 13 of 22 that have no magnetic order. Its competing phases and elements may have used any of our builds. Put on one zero, their energies agreed within 0.13 meV per atom in nine of ten, but about one magnetic run in fifty ended in another state."}, "notes": ["The moments are spins alone, and a site's is that within a sphere whose radius is about 0.4 of its atom's shortest bond.", "Moments that are too large can reverse the polarisation's sign, as they do in iron.", "In our tests r²SCAN made most magnetic metals' net moments too large, a few by over half. A weak moment can be several times too large, and even a large one may not be real."], "caution": "Some of these results are doubtful; see the notes after them.", "structure": {"origin_choice": 2, "cell": {"a": 3.674, "c": 5.922}, "sites": [["Mn", "2a", 0.75, 0.25, 0], ["Pd", "2c", 0.25, 0.25, 0.3762], ["P", "2c", 0.25, 0.25, 0.7688]], "relaxed_in": "r²SCAN", "starting_structure": "a calculated one from the Alexandria database"}, "values": {"magnetic_order": "ferromagnetic", "kind_of_order_is_decided_in_this_method": true, "net_moment_μB_per_formula_unit": 2.03, "magnetisation_T": 0.59, "site_moments_μB": {"Mn": 2.18, "Pd": -0.05, "P": -0.14}, "spin_polarisation_at_fermi_level_percent": -36, "list_of_orders": [{"order": "parallel spins", "energy_meV_per_magnetic_atom": 0}, {"order": "spins opposed in none of the Mn–Mn pairs at 2.60 Å, none at 3.67 Å and all at 5.92 Å", "energy_meV_per_magnetic_atom": 8.8}, {"order": "spins opposed in 1/4 of the Mn–Mn pairs at 2.60 Å, half at 3.67 Å and none at 5.92 Å", "energy_meV_per_magnetic_atom": 102}, {"order": "spins opposed in half of the Mn–Mn pairs at 2.60 Å, half at 3.67 Å and none at 5.92 Å", "energy_meV_per_magnetic_atom": 117}, {"order": "spins opposed in all of the Mn–Mn pairs at 2.60 Å, none at 3.67 Å and all at 5.92 Å", "energy_meV_per_magnetic_atom": 217}]}, "ground_state": {"method": "r²SCAN", "program": "dft", "energy_above_hull_meV_per_atom": 57}, "notes_on_the_results": {"notes": ["By their coarse meshes of k-points, the list's energies can be several meV off.", "The polarisation is averaged over about 0.1 eV, and is negative since it favours the minority spin.", "Another structure of this formula, one from the Materials Project in space group P-62m, lies 41 meV per atom below the crystal.", "This is the lowest state found from 15 collinear starts. The list's distances and energies, per Mn, are from rougher runs with fewer k-points, on the structure relaxed from parallel spins. With the full k-points, and relaxed only where that promised a gain, the best other state lies 7.4 meV per Mn higher. The list leaves out further states, from +134 up."]}}